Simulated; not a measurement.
{"formula": "Ba2Pd6InAl", "space_group": "C2/m", "property": "Bader charges", "method": {"name": "r²SCAN, with Bader's analysis of the density", "program": "our DFT code", "known_error": "In our tests on over 100 crystals, our DFT code's and VASP's mean charges of an element differed by 0.01 e in the median, and by about 0.3 e at most, in perchlorates, where our DFT code's match a calculation with all the electrons."}, "notes": ["Sites are numbered by element in the order of the structure's list, and are given only where an element's atoms differ by 0.05 e or more.", "A Bader charge is not an oxidation state: in a salt it's usually smaller, and in an alloy it also counts how the atoms share the space.", "Our own script averages the atoms' charges, and gives any maximum of the density on a bond between two like atoms of a non-metal or metalloid to those atoms.", "Electrons between the atoms, as in an electride, count as an atom's unless the density has a maximum there."], "structure": {"cell": {"a": 12.383, "b": 5.701, "c": 8.566, "beta": 130.82}, "sites": [["Ba", "4i", 0.2492, 0, 0.7969], ["Pd", "4i", 0.2529, 0, 0.3957], ["Pd", "8j", 0.0237, 0.2507, 0.2854], ["In", "2a", 0, 0, 0], ["Al", "2d", 0, 0.5, 0.5]], "relaxed_in": "r²SCAN", "starting_structure": "a calculated one from the Alexandria database"}, "values": {"mean_charges_e": {"Ba": 1.32, "Pd": -0.78, "In": 0.35, "Al": 1.68}, "charges_of_unlike_sites_e": {"Pd1": -0.67, "Pd2": -0.83}, "mean_basin_volumes_Å3": {"Ba": 27.0, "Pd": 24.0, "In": 22.0, "Al": 8.9}}, "ground_state": {"method": "r²SCAN", "program": "our DFT code", "energy_above_hull_meV_per_atom": 90, "magnetic_order": "none"}, "run_times": {"this_property": ["Our DFT code, r²SCAN single point with Bader charges (10 atoms, 384 k-points): 14 s on 16 vCPUs (AMD EPYC)."]}}